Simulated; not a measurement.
{"material": "amorphous Al₅₁Ti₃₆Hf₁₃ oxide", "family": "amorphous high-κ oxides", "design": {"base": "Al", "second": "Hf", "second_percent": 13, "third": "Ti", "third_percent": 36, "fourth": null, "fourth_percent": 0, "nitrogen": 0}, "nominal_atomic_percent": {"Al": 18.58, "Hf": 4.74, "O": 63.57, "Ti": 13.11}, "method": "One cell of this glass, which learned potentials quenched from the melt and DFT then relaxed. One cell's values scatter about the glass's. Springs kept the hot anions from pairing. So fast a quench leaves more disorder than a real glass has, and the composition may really crystallise or unmix. VASP then calculated the cells in r²SCAN+rVV10 at one k-point, without spin. A cell counts as relaxed if no force is over 0.15 eV/Å. A learned potential proposes how the ions follow a strain or a field, and directions in which it slides are pinned. That can leave one cell's modulus a fifth too high. The moduli are Voigt's averages, an upper bound. Neighbours are counted within 1.32 times the cation's usual distance to its three nearest anions, and their means are over the cations. The mean bond length averages each kind of bond's median. The formation energy is from the elements' crystals and molecules, whose runs had their own cutoff and k-meshes, with no correction. The electrons' responses are plain r²SCAN's. The spectrum is of independent electrons on a finer mesh, with the empty bands raised by HSE06's shift. Tauc's line is fitted where α is 30,000 to 200,000 per cm, and no gap is given where it ends well below the cells' lowest transitions. The index is at 633 nm, from ε∞ in a finite field, with that spectrum's dispersion.", "check_against_measurements": {"summary": "Against measurements on dense films and bulk glasses of oxides and oxynitrides, this method's mean error, and its root-mean-square error in a change, were: density 1% low and 5% (45 cases); Young's modulus 18% low and 21% (29 cases); index 1% high and 3% (34 cases); dielectric constant κ 3% low and 37% (76 cases); Tauc gap 13% low and 23% (31 cases, and 1 with no value). Over amorphous materials of all sorts, they were 1% high and 2% for 50 bond lengths, and 1% high and 13% for 53 coordination numbers. No formation energy or thermal conductivity was compared.", "properties": {"density": {"bar": "met", "least_change_taken_as_resolved": "12%"}, "Young's modulus": {"bar": "missed, with an error in a change of 21% (23% among films), against a bar of 11% and 64% for predicting no change", "least_change_taken_as_resolved": "26%"}, "refractive index": {"bar": "missed, with an error in a change of 4.1% among films, against a bar of 3.5% and 19% for predicting no change", "least_change_taken_as_resolved": "7%"}, "dielectric constant κ": {"bar": "missed, with an error in a change of 37% (45% among films), against a bar of 15% and 90% for predicting no change", "least_change_taken_as_resolved": "57%"}, "Tauc gap": {"bar": "missed, with an error in a change of 23%, against a bar of 9% and 39% for predicting no change", "least_change_taken_as_resolved": "26%"}, "mean bond length": {"bar": "missed, with an error in a change of 2.7% among films, against a bar of 2% and 22% for predicting no change", "least_change_taken_as_resolved": "4%"}, "mean coordination number": {"bar": "missed, with an error in a change of 13% (15% among films), against a bar of 10% and 69% for predicting no change", "least_change_taken_as_resolved": "17%"}}}, "atoms_in_the_cell": {"Al": 20, "Hf": 4, "O": 64, "Ti": 13}, "density_g_per_cm3": 4.18, "youngs_modulus_gpa": 148.77, "mean_coordination": 5.162, "mean_bond_length_angstrom": 1.896, "formation_energy_ev_per_atom": -3.311, "static_dielectric_constant": 13.318, "refractive_index": 1.966, "tauc_gap_ev": 4.355, "bulk_modulus_gpa": 113.21, "shear_modulus_gpa": 58.069, "electronic_dielectric_constant": 3.726, "hse06_gap_between_levels_at_gamma_ev": 4.005, "failures": [], "structure_from_the_learned_potential": {"cubic_cell_side_angstrom": 10.478, "positions_angstrom": {"Al": [[6.95, 3.161, 0.519], [5.15, 8.052, 0.54], [3.04, 8.633, 3.129], [9.154, 6.232, 7.312], [2.563, 4.04, 7.167], [7.045, 0.171, 10.188], [10.008, 3.477, 6.427], [3.374, 0.993, 3.887], [1.776, 1.705, 9.556], [9.19, 2.235, 8.711], [0.807, 4.759, 9.414], [9.204, 9.596, 2.249], [6.093, 3.301, 3.624], [7.759, 6.56, 1.953], [8.493, 5.093, 4.353], [2.489, 6.088, 4.514], [4.074, 5.417, 9.478], [9.743, 10.229, 10.056], [5.593, 5.187, 1.144], [0.752, 7.848, 8.565]], "Hf": [[8.595, 9.56, 7.266], [4.383, 0.572, 1.051], [0.389, 6.386, 2.262], [2.461, 3.818, 1.467]], "O": [[5.022, 5.362, 7.888], [1.477, 8.262, 7.011], [8.356, 10.023, 0.665], [3.846, 8.754, 1.416], [10.073, 2.587, 4.778], [1.661, 7.92, 2.249], [10.228, 9.282, 3.846], [1.972, 4.969, 3.256], [0.804, 6.75, 4.567], [9.14, 5.016, 6.002], [7.823, 3.55, 3.848], [5.316, 4.795, 4.234], [8.189, 0.509, 8.823], [10.215, 10.263, 6.171], [3.775, 7.048, 3.75], [0.05, 1.208, 9.383], [2.283, 8.911, 4.792], [7.485, 6.414, 3.74], [7.412, 0.059, 5.854], [9.313, 7.772, 6.421], [3.625, 2.371, 0.92], [8.535, 2.714, 1.222], [8.758, 2.225, 6.945], [5.834, 3.606, 1.949], [0.858, 5.466, 0.621], [5.078, 0.692, 2.979], [5.671, 9.61, 10.438], [6.577, 3.781, 6.704], [0.775, 2.908, 2.477], [3.226, 2.765, 3.558], [1.248, 3.856, 5.994], [7.419, 5.222, 0.893], [7.572, 9.676, 3.121], [2.547, 2.411, 8.101], [3.976, 3.198, 6.338], [0.226, 9.794, 1.037], [2.59, 0.308, 10.379], [6.979, 8.577, 7.937], [4.343, 8.187, 7.133], [9.194, 7.576, 1.884], [5.487, 8.762, 4.382], [3.192, 5.508, 6.004], [6.138, 1.936, 4.789], [2.766, 10.395, 2.627], [5.575, 4.286, 9.954], [5.939, 6.997, 1.786], [2.499, 5.048, 8.675], [5.659, 1.394, 7.654], [3.788, 5.308, 0.818], [3.944, 0.389, 5.526], [1.419, 3.255, 10.318], [7.784, 3.196, 9.304], [9.66, 4.973, 3.06], [10.274, 3.678, 8.258], [9.42, 0.946, 2.977], [2.989, 10.461, 7.818], [1.656, 1.217, 4.625], [6.164, 1.541, 0.317], [0.03, 6.231, 8.467], [4.975, 7.024, 9.612], [7.612, 6.018, 8.171], [1.844, 8.085, 9.877], [5.929, 6.58, 5.919], [9.895, 8.983, 8.81]], "Ti": [[3.061, 9.238, 6.513], [3.914, 1.418, 7.122], [1.94, 9.202, 0.758], [9.345, 2.84, 2.734], [5.667, 7.002, 4.159], [1.518, 3.142, 4.179], [4.954, 4.776, 6.025], [6.38, 10.367, 4.136], [6.74, 4.459, 8.439], [6.95, 1.844, 6.44], [10.401, 0.676, 4.578], [5.754, 7.316, 7.784], [0.434, 8.359, 5.309]]}}, "structure_relaxed_by_dft": {"cubic_cell_side_angstrom": 10.483, "positions_angstrom": {"Al": [[6.952, 3.173, 0.518], [5.151, 8.058, 0.533], [3.042, 8.647, 3.133], [9.162, 6.234, 7.305], [2.567, 4.027, 7.178], [7.049, 0.178, 10.196], [10.013, 3.474, 6.431], [3.377, 1.006, 3.898], [1.781, 1.708, 9.591], [9.202, 2.243, 8.721], [0.802, 4.765, 9.424], [9.216, 9.603, 2.251], [6.09, 3.293, 3.618], [7.754, 6.574, 1.956], [8.494, 5.088, 4.354], [2.489, 6.092, 4.521], [4.073, 5.418, 9.478], [9.746, 10.235, 10.061], [5.593, 5.192, 1.148], [0.754, 7.851, 8.567]], "Hf": [[8.603, 9.564, 7.267], [4.391, 0.574, 1.057], [0.385, 6.394, 2.272], [2.467, 3.816, 1.473]], "O": [[5.019, 5.359, 7.884], [1.479, 8.262, 7.011], [8.362, 10.039, 0.672], [3.85, 8.761, 1.418], [10.075, 2.599, 4.774], [1.668, 7.924, 2.251], [10.226, 9.298, 3.848], [1.979, 4.978, 3.253], [0.806, 6.755, 4.562], [9.145, 5.012, 6.001], [7.822, 3.545, 3.841], [5.319, 4.792, 4.233], [8.198, 0.506, 8.829], [10.227, 10.267, 6.168], [3.769, 7.06, 3.762], [0.05, 1.214, 9.405], [2.271, 8.932, 4.792], [7.485, 6.411, 3.743], [7.418, 0.063, 5.854], [9.324, 7.779, 6.425], [3.615, 2.362, 0.902], [8.539, 2.723, 1.216], [8.765, 2.225, 6.949], [5.832, 3.606, 1.946], [0.849, 5.483, 0.622], [5.086, 0.712, 2.988], [5.68, 9.614, 10.444], [6.574, 3.784, 6.697], [0.777, 2.914, 2.482], [3.224, 2.776, 3.555], [1.25, 3.835, 6.007], [7.418, 5.227, 0.902], [7.583, 9.693, 3.131], [2.549, 2.398, 8.121], [3.983, 3.189, 6.365], [0.231, 9.778, 1.03], [2.586, 0.293, 10.39], [6.989, 8.572, 7.913], [4.346, 8.188, 7.122], [9.196, 7.587, 1.902], [5.476, 8.78, 4.385], [3.187, 5.487, 6.002], [6.14, 1.939, 4.797], [2.787, 10.409, 2.637], [5.581, 4.289, 9.95], [5.934, 7.008, 1.792], [2.498, 5.041, 8.679], [5.67, 1.388, 7.667], [3.792, 5.307, 0.815], [3.932, 0.406, 5.539], [1.415, 3.264, 10.334], [7.783, 3.199, 9.304], [9.673, 4.968, 3.072], [10.281, 3.683, 8.263], [9.437, 0.951, 2.967], [2.999, 10.451, 7.832], [1.653, 1.234, 4.617], [6.169, 1.546, 0.327], [0.026, 6.238, 8.469], [4.987, 7.025, 9.611], [7.607, 6.013, 8.136], [1.867, 8.068, 9.866], [5.922, 6.57, 5.915], [9.909, 8.992, 8.814]], "Ti": [[3.058, 9.239, 6.521], [3.914, 1.41, 7.145], [1.942, 9.184, 0.745], [9.348, 2.847, 2.731], [5.664, 7.012, 4.159], [1.513, 3.156, 4.186], [4.957, 4.77, 6.021], [6.385, 10.375, 4.144], [6.741, 4.457, 8.432], [6.954, 1.842, 6.446], [10.401, 0.678, 4.575], [5.759, 7.311, 7.778], [0.442, 8.367, 5.31]]}}, "run_times": ["melt and quench on the learned potential PET-MAD-S 1.6 (with VASP's single points, to correct its pressure), 6 runs (96 to 101 atoms): 5,186 to 7,760 s each on 4 vCPUs (AMD EPYC, Intel Xeon).", "r²SCAN+rVV10 relaxation in VASP, 6 runs (96 to 101 atoms): 237 to 1,287 s each on 16 vCPUs (AMD EPYC, Intel Xeon).", "r²SCAN response to a field in VASP, 4 runs (99 to 101 atoms): 1,032 to 1,773 s each on 16 vCPUs (AMD EPYC, Intel Xeon).", "r²SCAN+rVV10 force constants in VASP, 4 runs (99 to 101 atoms): 838 to 1,122 s each on 16 vCPUs (AMD EPYC, Intel Xeon).", "r²SCAN+rVV10 elastic constants in VASP, 6 runs (96 to 101 atoms): 848 to 3,186 s each on 16 vCPUs (AMD EPYC, Intel Xeon).", "HSE06 levels in VASP, 4 runs (99 to 101 atoms): 119 to 314 s each on 16 vCPUs (AMD EPYC).", "r²SCAN optical spectrum in VASP, 4 runs (99 to 101 atoms): 516 to 871 s each on 16 vCPUs (AMD EPYC, Intel Xeon)."]}